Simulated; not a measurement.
{"formula": "HoCrO4", "space_group": "I4_122", "property": "lattice thermal conductivity", "of": {"temperature_K": 300}, "method": {"name": "the phonons' Boltzmann equation with three-phonon, four-phonon and isotope scattering but none by spins, and wave-like tunnelling between branches, on forces from r²SCAN+U", "program": "Our DFT code, phono3py 4.13 and FourPhonon 1.3, with our own scripts for the force constants", "known_error": "Our test against measurement left out runs that failed such a check."}, "notes": ["The forces are those of the ferromagnetic state that was calculated, at 0 K. Heat that the spins carry is left out, and so is their scattering of phonons. That scattering would lower the lattice's part, above all where the spins are disordered. In our test at 300 K, MnF₂, MnO and MnTe, and NiO and Fe₂O₃ with a U, came out at 0.7 to 1.4 times their measured conductivities, but Cr₂O₃ at 3.4 times.", "The 4f levels of Ho, which scatter phonons and hold heat in a real crystal, are left out.", "Wavevectors q are in the reciprocal axes of the conventional cell.", "Our tests of these vibrations against measurement had no crystal with a partly filled 4f shell in the core.", "The remaining notes are on the crystal's structure and ground state.", "Ho is calculated as trivalent, with its 4f electrons held in the core, so their moment and levels are left out. Its PAW file is pslibrary's, regenerated with an added f projector that was set by agreement with VASP.", "r²SCAN+U can choose the wrong magnetic order, or give one to a crystal that really has none.", "With a U, an order of the d orbitals can distort a crystal far more than it really does."], "caution": "Some of these results are doubtful; see the notes after them.", "values": {"conductivity_W_per_m_K": null}, "structure": {"cell": {"a": 7.074, "c": 6.211}, "sites": [["Ho", "4a", 0, 0, 0], ["Cr", "4b", 0, 0, 0.5], ["O", "16g", 0.0049, 0.6835, 0.925]], "relaxed_in": "r²SCAN+U (U = 1 eV on Cr)", "starting_structure": "a measured one from the Crystallography Open Database"}, "ground_state": {"method": "r²SCAN+U", "program": "our DFT code", "energy_above_hull_meV_per_atom": 0, "magnetic_order_without_4f_moments": "ferromagnetic"}, "notes_on_the_results": {"notes": ["Those differ slightly, which adds to the error of any difference between the runs, and can by itself fail a check.", "The conductivity isn't settled, since the fitted force constants miss the harmonic forces by 7.5%, where the limit is 5%. That is a failure of the fit, which in a magnet or a metal can come of the electrons changing their state as the atoms move.", "The fitted force constants miss the cubic forces by 28.0%, where the limit is 25%. That is a failure of the fit, which in a magnet or a metal can come of the electrons changing their state as the atoms move. The solution itself came to 5.93 W/(m K), as a mean over directions. That and the figures below may be far off, and count as no values. The force constants were fitted to the forces in 112 randomly displaced supercells, with Born charges found by perturbation theory in our DFT code with PBEsol+U, on the crystal as relaxed in that, with a U of 2.8 eV on Cr.", "By direction, the solution came to 5.10 W/(m K) in the plane of a and b, and 7.58 along c.", "The heat capacity is 2.43 MJ/(m³ K). In displacements as large as classical thermal motion's, the cubic forces are 16% of the harmonic ones. The strongest bonds set that figure, which says little of a loosely held atom. Over all the modes, most of which carry little heat, the phonons' widths are on average 2.6% of their frequencies. Four-phonon collisions make 6% of the scattering of those that carry the heat.", "Half of the heat is carried by phonons below 65 cm⁻¹, and nine tenths below 171, in a spectrum that reaches 948 and whose widest gap runs from 449 to 732. Half is carried by free paths of over 26 nm, in modes that hold 1.4% of the heat capacity. Half is carried by phonons that are faster than 2.9 km/s, and half by those that live longer than 8.0 ps. These medians follow whichever modes still carry the heat, so more scattering can raise them.", "By frequency, in steps of 50 cm⁻¹ from zero, the shares of the heat are 29, 48, 11, 4, 2, 1 and 2%, with 4% above 350. By branch, counted from the lowest at each wavevector, the first 6 carry 30, 26, 21, 1, 2 and 3%, and the other 30 together 16%.", "These are the 8 modes with the largest shares of the heat on this mesh of 686 wavevectors, each with its number of equivalent wavevectors, its frequency, speed and lifetime, and their joint share: branch 3 at q = (1/7, 0, 1/7), ×8, 65 cm⁻¹, 6.2 km/s, 13 ps, 4.6%; branch 3 at q = (1/7, 0, 0), ×4, 43 cm⁻¹, 6.1 km/s, 20 ps, 3.6%; branch 3 at q = (1/7, 1/7, 1/7), ×8, 72 cm⁻¹, 5.8 km/s, 12 ps, 3.2%; branch 1 at q = (1/7, 0, 1/7), ×8, 25 cm⁻¹, 2.6 km/s, 43 ps, 2.7%; branch 2 at q = (1/7, 0, 0), ×4, 20 cm⁻¹, 2.8 km/s, 64 ps, 2.5%; branch 2 at q = (1/7, 0, 1/7), ×8, 40 cm⁻¹, 3.9 km/s, 18 ps, 2.5%; branch 3 at q = (0, 0, 1/7), ×2, 56 cm⁻¹, 7.1 km/s, 17 ps, 2.4%; branch 1 at q = (2/7, 1/7, 1/7), ×16, 48 cm⁻¹, 3.8 km/s, 11 ps, 2.1%. The modes nearest Γ also stand for the longer waves that the mesh misses, so their shares, and those of the lowest frequencies, depend on the mesh.", "It would be 6% higher without four-phonon scattering, the same with one isotope of each element, and 1% higher by relaxation times. Tunnelling between modes gives 6% of it, or 0.36 W/(m K), which is left out of the shares of the heat above. Our own correction for the longest sound waves, which phono3py's mesh samples poorly, gives 12% of the conductivity. In grains of 100 nm, whose walls scatter every phonon, it is 4.34 W/(m K), or 73% as much. That includes 0.36 W/(m K) of tunnelling, which was calculated again with the walls' scattering added to the modes' widths. Of the heat in those grains, tunnelling aside, half is carried below 75 cm⁻¹ and nine tenths below 231, and the lowest three branches carry 70%. With tunnelling, the conductivity within such a grain is 3.77 W/(m K) along a, 3.77 along b and 5.48 along c. Tunnelling isn't calculated again for the mean values without four-phonon scattering and with one isotope of each element, but is held at 0.36 W/(m K).", "By the fitted force constants, the lowest optical mode at Γ is 93 cm⁻¹, moving the atoms mostly perpendicular to c, with 99% of its kinetic energy on O; and the lowest mode of the waves that double the cell, at the zone-boundary point q = (0, 0, 1), is 52 cm⁻¹, moving the atoms mostly perpendicular to c, with 66% of its kinetic energy on Ho, 18% on Cr and 16% on O. A mode can be low because its atoms are heavy, so these shares needn't show which atom is held most loosely.", "A separate calculation of its harmonic spectrum, by frozen waves, found no imaginary mode at its own wavevectors.", "The remaining notes are on the crystal's structure and ground state.", "The crystal's structure is within 0.1 Å of space group I4_1/amd.", "The crystal's relaxation began in space group I4_1/amd with 12 atoms in the primitive cell, and didn't keep that symmetry.", "In our tests on oxides of tetravalent or pentavalent Cr, so narrow a gap in r²SCAN with a U was typically a quarter of HSE06's. So it may be several times too narrow, though the only one that we could set against measurement was too wide."]}, "run_times": {"this_property": ["Drawing of randomly displaced supercells: 2 s on 4 vCPUs (AMD EPYC).", "Our DFT code, r²SCAN+U single point, 118 runs (spin-polarised): from 48 s (48 atoms, 3×3×3 k-mesh) to 12 min (60 atoms, 72 k-points) on 16 vCPUs, summing to 5.4 h.", "Our DFT code, r²SCAN+U single point, with its SCF unconverged, 4 runs (spin-polarised): from 13 min (60 atoms, 25 k-points) to 20 min (60 atoms, 36 k-points) on 16 vCPUs (AMD EPYC), summing to 64 min.", "Our DFT code, r²SCAN+U single point, 4 runs (spin-polarised): from 14 min (60 atoms, 25 k-points) to 44 min (60 atoms, 36 k-points) on 32 vCPUs (AMD EPYC), summing to 1.7 h.", "Our DFT code, PBEsol+U single point, 5 runs (12 atoms, spin-polarised): from 4 s (32 k-points, light settings) to 20 s (256 k-points) on 4 vCPUs (AMD EPYC), summing to 51 s.", "Our DFT code, PBEsol+U search for the lowest filling of the orbitals, 2 runs (12 atoms, 3×3×3 k-mesh, spin-polarised, light settings): 4 to 33 s each on 4 vCPUs (AMD EPYC).", "Our DFT code, PBEsol+U relaxation (12 atoms, 5×5×5 k-mesh, spin-polarised, 7 steps): 69 s on 4 vCPUs (AMD EPYC).", "Our DFT code, PBEsol+U relaxation (12 atoms, 256 k-points, spin-polarised, 2 steps): 20 s on 16 vCPUs (AMD EPYC).", "Our DFT code, PBEsol+U single point with band energies (12 atoms, 256 k-points, bands at 97 k-points, spin-polarised): 20 s on 16 vCPUs (AMD EPYC).", "Our DFT code, PBEsol+U single point with band energies, 2 runs (12 atoms, 256 k-points, spin-polarised): 35 s (bands at 39 k-points) and 46 s (bands at 10 k-points) on 4 vCPUs (AMD EPYC).", "Our DFT code, PBEsol+U DFPT permittivity and Born charges with their ground state (12 atoms, 256 k-points, 256-point k-mesh for the field's response in a reduced basis, 1,152-point k-mesh for the sum of the electric susceptibility, spin-polarised): 5.2 min on 16 vCPUs (AMD EPYC).", "phono3py and FourPhonon, phonon Boltzmann transport with three-phonon scattering and randomly sampled four-phonon processes, after a fit of force constants to given forces (12 atoms, 686 three-phonon q-points): 3.4 min on 16 vCPUs (AMD EPYC).", "Together these used 160 vCPU-hours."]}}